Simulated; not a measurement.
{"material": "amorphous Zr₂₉Pb₂₃Bi₁₇Te₃₁ oxide", "family": "optical oxide films and glasses", "design": {"base": "Pb", "second": "Te", "second_percent": 31, "third": "Zr", "third_percent": 29, "fourth": "Bi", "fourth_percent": 17}, "nominal_atomic_percent": {"Bi": 6.33, "O": 62.76, "Pb": 8.57, "Te": 11.55, "Zr": 10.8}, "method": "The learned potential PET-MAD-S 1.6 cooled 6 melts of about 101 atoms (starting temperature 3500 to 4300 K) at 78 to 95 K/ps, with its pressure corrected to DFT's, to 45% of their starting temperature, and then to 300 K in a few ps. r²SCAN+rVV10 then relaxed each glass's atoms and volume at 0 K. Springs kept the hot anions from pairing. So fast a quench leaves more disorder than a real glass has, and the composition may really crystallise or unmix. VASP then calculated the cells in r²SCAN+rVV10 at one k-point, without spin. A cell counts as relaxed if no force is over 0.15 eV/Å. A learned potential proposes how the ions follow a strain or a field, and directions in which it slides are pinned. That can leave one cell's modulus a fifth too high. The moduli are Voigt's averages, an upper bound. Neighbours are counted within 1.32 times the cation's usual distance to its three nearest anions, and their means are over the cations. The mean bond length averages each kind of bond's median. The formation energy is from the elements' crystals and molecules, whose runs had their own cutoff and k-meshes, with no correction. The electrons' responses are plain r²SCAN's. ε∞ and the Born charges are from our DFT code, by perturbation theory on a 3×3×3 mesh, and the ions' part of κ from its r²SCAN+rVV10 forces at one k-point. For the charges and the ions' part, our DFT code first relaxed each cell's atoms and volume again, in r²SCAN+rVV10. ε∞, the other values and any relaxed structure shown are of the cells as VASP had relaxed them. The spectrum is VASP's, of independent electrons on a 2×2×2 mesh, with the empty bands raised by HSE06's shift. Tauc's line is fitted where α is 30,000 to 200,000 per cm, and no gap is given where it ends well below the cells' lowest transitions. The index is at 633 nm, from our DFT code's ε∞, with that spectrum's dispersion.", "check_against_measurements": {"summary": "Against measurements on dense films and bulk glasses of oxides and oxynitrides, this method's mean error, and its root-mean-square error in a change, were: density 1% low and 5% (45 cases); Young's modulus 18% low and 21% (29 cases); index 1% high and 3% (34 cases); dielectric constant κ 3% low and 37% (76 cases); Tauc gap 13% low and 23% (31 cases, and 1 with no value). Over amorphous materials of all sorts, they were 1% high and 2% for 50 bond lengths, and 1% high and 13% for 53 coordination numbers. No formation energy or thermal conductivity was compared. Those cases had ε∞, the Born charges and the forces from VASP, so the index and κ with our DFT code's haven't been compared with measurements.", "properties": {"density": {"bar": "met", "least_change_taken_as_resolved": "12%"}, "Young's modulus": {"bar": "missed, with an error in a change of 21% (23% among films), against a bar of 11% and 64% for predicting no change", "least_change_taken_as_resolved": "26%"}, "refractive index": {"bar": "missed, with an error in a change of 4.1% among films, against a bar of 3.5% and 19% for predicting no change", "least_change_taken_as_resolved": "7%"}, "dielectric constant κ": {"bar": "missed, with an error in a change of 37% (45% among films), against a bar of 15% and 90% for predicting no change", "least_change_taken_as_resolved": "57%"}, "Tauc gap": {"bar": "missed, with an error in a change of 23%, against a bar of 9% and 39% for predicting no change", "least_change_taken_as_resolved": "26%"}, "mean bond length": {"bar": "missed, with an error in a change of 2.7% among films, against a bar of 2% and 22% for predicting no change", "least_change_taken_as_resolved": "4%"}, "mean coordination number": {"bar": "missed, with an error in a change of 13% (15% among films), against a bar of 10% and 69% for predicting no change", "least_change_taken_as_resolved": "17%"}}}, "density_g_per_cm3": {"mean": 6.51, "standard_error": 0.051, "cells": 6}, "youngs_modulus_gpa": {"mean": 49.018, "standard_error": 1.242, "cells": 6}, "refractive_index": {"mean": 2.211, "standard_error": 0.011, "cells": 4}, "static_dielectric_constant": {"mean": 21.576, "standard_error": 0.483, "cells": 4}, "tauc_gap_ev": {"mean": 3.425, "standard_error": 0.05, "cells": 4}, "mean_coordination": {"mean": 5.093, "standard_error": 0.045, "cells": 6}, "mean_bond_length_angstrom": {"mean": 2.205, "standard_error": 0.014, "cells": 6}, "formation_energy_ev_per_atom": {"mean": -1.987, "standard_error": 0.013, "cells": 6}, "reuss_lower_bound_on_youngs_modulus_gpa": 43.395, "neighbours": {"Bi": {"O": {"number": 5.105, "median_distance_angstrom": 2.271}}, "O": {"Bi": {"number": 0.512, "median_distance_angstrom": 2.271}, "Pb": {"number": 0.768, "median_distance_angstrom": 2.53}, "Te": {"number": 0.675, "median_distance_angstrom": 1.905}, "Zr": {"number": 1.069, "median_distance_angstrom": 2.129}}, "Pb": {"O": {"number": 5.596, "median_distance_angstrom": 2.53}}, "Te": {"O": {"number": 3.657, "median_distance_angstrom": 1.905}}, "Zr": {"O": {"number": 6.231, "median_distance_angstrom": 2.129}}}, "spectrum": {"note": "Near and below the gap it includes the defect states that so fast a quench leaves.", "photon_energy_ev": [2.4, 2.9, 3.4, 3.9, 4.4, 4.9, 5.4, 5.9, 6.4], "epsilon_2": [0.0, 0.001, 0.037, 0.398, 1.385, 2.715, 4.113, 5.3, 5.919]}, "notes_on_the_results": {"remarks": ["HSE06's highest filled and lowest empty levels at Γ, which may be a defect's, lie 3.67, 3.73, 3.03, 3.60 eV apart in the cells. It puts the six levels on each side of the gap 0.75 eV further apart, on average, than r²SCAN does.", "Tauc's line is fitted to the cells' mean r²SCAN spectrum of independent electrons, raised by that much, where α is 30,000 to 200,000 cm⁻¹. α first reaches 10,000 cm⁻¹ at 3.55 eV and 100,000 cm⁻¹ at 4.35 eV.", "The cells' own indices are 2.178, 2.217, 2.227, 2.221, and those cells' mean density is 6.503 g/cm³."]}, "run_times": ["r²SCAN response to a field in our DFT code, 8 runs (97 to 102 atoms): 37 to 48 s each on one H100.", "r²SCAN+rVV10 relaxation in our DFT code, 4 runs (97 to 102 atoms): 77 to 289 s each on 8 vCPUs (AMD EPYC, Intel Xeon).", "r²SCAN+rVV10 force constants in our DFT code, along moves proposed by the learned potential PET-MAD-S 1.6, 4 runs (97 to 102 atoms): 167 to 487 s each on 8 vCPUs (AMD EPYC, Intel Xeon)."]}